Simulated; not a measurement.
{"formula": "Ti2AuAl3", "space_group": "P6_3/mmc", "property": "Bader charges", "method": {"name": "r²SCAN, with Bader's analysis of the density", "program": "our DFT code", "known_error": "In our tests on over 100 crystals, our DFT code's and VASP's mean charges of an element differed by 0.01 e in the median, and by about 0.3 e at most, in perchlorates, where our DFT code's match a calculation with all the electrons."}, "notes": ["A Bader charge is not an oxidation state: in a salt it's usually smaller, and in an alloy it also counts how the atoms share the space.", "Our own script averages the atoms' charges, and gives any maximum of the density on a bond between two like atoms of a non-metal or metalloid to those atoms.", "Electrons between the atoms, as in an electride, count as an atom's unless the density has a maximum there.", "The values leave out spin–orbit coupling.", "The remaining notes are on the crystal's structure and ground state.", "r²SCAN can give a metal moments that are too large, or that the real one lacks, and can choose the wrong order."], "caution": "The crystal's structure or ground state is in some doubt; see the notes after the results.", "values": {"mean_charges_e": {"Ti": 1.05, "Au": -3.49, "Al": 0.46}, "mean_basin_volumes_Å3": {"Ti": 13.0, "Au": 31.3, "Al": 13.0}}, "structure": {"cell": {"a": 5.217, "c": 8.168}, "sites": [["Ti", "4f", "1/3", "2/3", 0.073], ["Au", "2a", 0, 0, 0], ["Al", "6h", 0.8276, 0.6552, 0.25]], "relaxed_in": "r²SCAN", "starting_structure": "a calculated one from the Alexandria database"}, "ground_state": {"method": "r²SCAN", "program": "our DFT code", "energy_above_hull_meV_per_atom": 0, "magnetic_order": "ferromagnetic", "kind_of_order_is_decided_in_this_method": false}, "notes_on_the_results": {"notes": ["The remaining notes are on the crystal's structure and ground state.", "The magnetic order is undecided, since the lowest states are too close to rank with confidence."]}, "run_times": {"this_property": ["Our DFT code, r²SCAN single point with Bader charges (12 atoms, 864 k-points, spin-polarised): 37 s on 16 vCPUs (Intel Xeon)."]}}